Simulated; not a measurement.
{"formula": "K2GdF5", "space_group": "Pnma", "property": "effective masses", "method": {"name": "r²SCAN without spin–orbit coupling or phonons, as the bare bands' conductivity masses, averaged over each edge's carriers at 300 K", "program": "The DFT code and BoltzTraP2 26.3.1", "known_error": "We have no test on magnets or on bands as narrow as its electrons' and holes', whose masses depend strongly on the functional, and whose real carriers often hop as small polarons."}, "notes": ["A carrier's mass is the harmonic mean over directions.", "The distance to the next band is the least at one k-point, among the states within 0.1 eV of the edge.", "Spin–orbit coupling on its heavy atoms can change the masses markedly.", "The moments are held in their order, which a real crystal may have lost at 300 K. Another order, even of nearly the same energy, can halve or double a heavy mass.", "Values are capped at 50 mₑ. A heavier mass is only rough, and the interpolation's noise can make it far too light.", "Coordinates of k are in the reciprocal axes of the conventional cell.", "The remaining notes are on the crystal's structure and ground state.", "The gap of a halide in r²SCAN is typically 25 to 35% too narrow, by our tests.", "r²SCAN can choose the wrong magnetic order, or give one to a crystal that really has none."], "caution": "Some of these results are doubtful; see the notes after them.", "structure": {"cell": {"a": 10.749, "b": 7.357, "c": 6.59}, "sites": [["K", "8d", 0.1711, 0.0035, 0.0341], ["Gd", "4c", 0.0034, 0.25, 0.5665], ["F", "4c", 0.0111, 0.25, 0.9037], ["F", "4c", 0.17, 0.25, 0.3652], ["F", "4c", 0.303, 0.25, 0.8344], ["F", "8d", 0.079, 0.5343, 0.6493]], "relaxed_in": "r²SCAN", "starting_structure": "a calculated one from the Materials Project"}, "values": {"electron_mass_mₑ": "over 50", "electron_masses_by_direction_mₑ": {"along c": "over 50", "along a": "over 50", "along b": "over 50"}, "electron_density_of_states_mass_mₑ": 48, "effective_density_of_conduction_states_at_300_K_per_cm3": 8.3e+21, "conduction_bottom_at": "zone-boundary point k = (0, 0, 0.5)", "distance_to_the_next_conduction_band_of_its_spin_eV": 0.0, "hole_mass_mₑ": "over 50", "hole_masses_by_direction_mₑ": {"along c": "over 50", "along a": "over 50", "along b": "over 50"}, "hole_density_of_states_mass_mₑ": 28, "effective_density_of_valence_states_at_300_K_per_cm3": 3.7e+21, "valence_top_at": "zone-boundary point k = (0, 0.5, 0.5)", "distance_to_the_next_valence_band_of_its_spin_eV": 0.0}, "ground_state": {"method": "r²SCAN", "program": "dft", "energy_above_hull_meV_per_atom": 0, "magnetic_order": "antiferromagnetic", "kind_of_order_is_decided_in_this_method": false}, "notes_on_the_results": {"notes": ["The conduction band comes within 0.02 eV of its bottom at the zone-boundary point k = (0, 0.5, 0.5) too.", "Electrons, whose edge lies at the zone-boundary point k = (0, 0, 0.5): 1500 mₑ along c, 1600 along a and 2900 along b, with a harmonic mean of 1800. Their band comes within 0.02 eV of that edge at the zone-boundary point k = (0, 0.5, 0.5), where the gap counts as direct. Their density-of-states mass, with all bands and valleys, is 47.7 mₑ. At the edge's own wavevector, the next band of its spin lies 0.01 eV higher. Among the states within 0.1 eV of the edge, that vertical distance falls to zero.", "Holes, whose edge lies at the zone-boundary point k = (0, 0.5, 0.5): 150 mₑ along c, 180 along a and 230 along b, with a harmonic mean of 180. Their density-of-states mass, with all bands and valleys, is 28.2 mₑ. At the edge's own wavevector, the next band of its spin lies 0.01 eV lower. Among the states within 0.1 eV of the edge, that vertical distance falls to zero.", "HSE06 puts the conduction bottom at Γ, so the electrons' masses may differ from these.", "HSE06 puts the valence top at Γ, so the holes' masses may differ from these.", "The conduction bottom is probably gadolinium's empty 4f level, as it chiefly was in 161 of the 162 similar crystals with such heavy electrons whose edges we analysed. The electrons' masses then depend strongly on where that level falls, and in one repeat a second code's was nearly three times as heavy.", "The remaining notes are on the crystal's structure and ground state.", "The magnetic order is undecided, since the lowest states are too close to rank with confidence."]}, "run_times": {"this_property": ["r²SCAN single point with band energies, 6 runs (32 atoms, 90 k-points, spin-polarised): from 95 s (bands at 36 k-points) to 3.6 min (bands at 160 k-points) on 16 vCPUs (AMD EPYC), summing to 16 min.", "BoltzTraP2, band interpolation and Boltzmann transport (32 atoms, 56 bands, 30 irreducible k-points): 9 s on 4 vCPUs (Intel Xeon).", "Together these used 4.3 vCPU-hours."]}}